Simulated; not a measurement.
{"material": "amorphous Zr₀.₉P₀.₁O₂.₀₅ on 4H-SiC", "family": "amorphous insulators on GaN and silicon carbide", "design": {"channel": "4H-SiC", "host": "Zr", "guest": "P", "share": 0.1, "nitrogen": 0}, "what": "one periodic stack of amorphous Zr₀.₉P₀.₁O₂.₀₅ and 4H-SiC(0001), with two interfaces", "formula": "Zr31C120H24O84P4Si120", "method": "Quenched from the melt with the learned potential PET-MAD, and partly relaxed in r²SCAN with the channel's inner planes held. The barriers use this stack's line-up, HSE06 edges for the channel, and dielectric-dependent PBE0 edges for the vibrating glass. The channel is two mirrored halves, whose backs are capped with hydrogen and face each other across a gap.", "check_against_measurements": {"summary": "Barriers for holes were compared with 18 photoemission values from three groups, mostly of simple oxides on GaN. A change of insulator within one group's values was 0.63 eV off, against 1.03 eV for predicting no change, but among the metal oxides alone it was hardly better than predicting no change. Barriers for electrons failed the same check (1.6 eV off, no better than no change), and oxynitrides, the interface's own dipole and the other properties are unchecked.", "properties": {"barrier for holes": {"bar": "missed, with an error in a change of 0.63 eV, where 0.5 was allowed and predicting no change gives 1.03", "least_change_taken_as_resolved": "0.65 eV"}}, "failed": {"barrier for electrons": "an error in a change of 1.63 eV, against a bar of 0.50 and 1.60 for predicting no change"}}, "known_limit": "Against 12 measured cases on GaN and SiC, ten of this method's conduction edges were within about 0.8 eV, as often high as low. MgO's was about 3 eV too low, and that of an oxide of Al and Ti 1.5 eV too high. So a change in the barrier for electrons between insulators was no better than predicting none.", "caveats": ["By our own rule, a cell is partly crystallised if its cations' strongest Bragg peak is over half a perfect crystal's. Glassy ones have 0.15 to 0.4 of it, and some lie between.", "The hybrid's gaps of these glasses can miss those of real films by about 2 eV either way. Silica's is 9.9 eV against a measured 8.9 (Afanas'ev and Stesmans, 2000), and MgO's barriers on GaN are 2.3 eV for holes and 0.1 for electrons, against a measured 1.2 and 2.8 (Supardan and colleagues, 2019)."], "quench_ps": 13.8, "partly_crystallised": false, "strongest_bragg_peak_of_the_cations": 0.255, "barriers_ev": {"electrons": 0.593, "holes": 2.066}, "r2scan_gap_at_one_k_point_ev": 2.742, "largest_force_left_ev_angstrom": 0.117, "structure_from_learned_potential": {"lattice_angstrom": [[9.228, 5.328, 0.0], [-9.228, 5.328, 0.0], [0.0, 0.0, 45.597]], "sites_fractional": [["Si", 0.0022, 0.4988, 0.602], ["Si", 0.1647, 0.828, 0.6026], ["Si", 0.9981, 0.9978, 0.6015], ["Si", 0.1632, 0.3315, 0.6005], ["Si", 0.3357, 0.6687, 0.5995], ["Si", 0.3289, 0.1666, 0.6028], ["Si", 0.497, 0.4983, 0.6015], ["Si", 0.6647, 0.8328, 0.601], ["Si", 0.5003, 0.0, 0.601], ["Si", 0.6661, 0.3323, 0.603], ["Si", 0.8272, 0.662, 0.5999], ["Si", 0.8351, 0.1668, 0.6], ["C", 0.1666, 0.6657, 0.5874], ["C", 0.3301, 0.9985, 0.5892], ["C", 0.1639, 0.1647, 0.5873], ["C", 0.3324, 0.499, 0.5872], ["C", 0.5007, 0.8348, 0.5865], ["C", 0.4994, 0.3323, 0.5888], ["C", 0.6623, 0.6643, 0.5871], ["C", 0.8324, 0.9981, 0.5874], ["C", 0.6666, 0.1679, 0.5874], ["C", 0.8328, 0.4969, 0.5884], ["C", 0.9987, 0.8299, 0.5879], ["C", 0.9996, 0.3338, 0.5868], ["Si", 0.1664, 0.6667, 0.5459], ["Si", 0.3322, 0.9996, 0.5467], ["Si", 0.1661, 0.1661, 0.546], ["Si", 0.3334, 0.4997, 0.5457], ["Si", 0.5004, 0.8339, 0.5455], ["Si", 0.5, 0.3331, 0.5465], ["Si", 0.6655, 0.6661, 0.5457], ["Si", 0.8332, 0.9996, 0.5459], ["Si", 0.6665, 0.1674, 0.546], ["Si", 0.8331, 0.4988, 0.5463], ["Si", 0.0002, 0.8329, 0.5462], ["Si", 1.0, 0.3337, 0.5457], ["C", 0.1667, 0.5, 0.5321], ["C", 0.3333, 0.8333, 0.5321], ["C", 0.1667, 1.0, 0.5321], ["C", 0.3333, 0.3333, 0.5321], ["C", 0.5, 0.6667, 0.5321], ["C", 0.5, 0.1667, 0.5321], ["C", 0.6667, 0.5, 0.5321], ["C", 0.8333, 0.8333, 0.5321], ["C", 0.6667, 1.0, 0.5321], ["C", 0.8333, 0.3333, 0.5321], ["C", 0.0, 0.6667, 0.5321], ["C", 0.0, 0.1667, 0.5321], ["Si", 0.1667, 0.5, 0.4906], ["Si", 0.3333, 0.8333, 0.4906], ["Si", 0.1667, 1.0, 0.4906], ["Si", 0.3333, 0.3333, 0.4906], ["Si", 0.5, 0.6667, 0.4906], ["Si", 0.5, 0.1667, 0.4906], ["Si", 0.6667, 0.5, 0.4906], ["Si", 0.8333, 0.8333, 0.4906], ["Si", 0.6667, 1.0, 0.4906], ["Si", 0.8333, 0.3333, 0.4906], ["Si", 0.0, 0.6667, 0.4906], ["Si", 0.0, 0.1667, 0.4906], ["C", 0.1667, 0.6667, 0.4767], ["C", 0.3333, 0.0, 0.4767], ["C", 0.1667, 0.1667, 0.4767], ["C", 0.3333, 0.5, 0.4767], ["C", 0.5, 0.8333, 0.4767], ["C", 0.5, 0.3333, 0.4767], ["C", 0.6667, 0.6667, 0.4767], ["C", 0.8333, 0.0, 0.4767], ["C", 0.6667, 0.1667, 0.4767], ["C", 0.8333, 0.5, 0.4767], ["C", 0.0, 0.8333, 0.4767], ["C", 0.0, 0.3333, 0.4767], ["Si", 0.1667, 0.6667, 0.4353], ["Si", 0.3333, 0.0, 0.4353], ["Si", 0.1667, 0.1667, 0.4353], ["Si", 0.3333, 0.5, 0.4353], ["Si", 0.5, 0.8333, 0.4353], ["Si", 0.5, 0.3333, 0.4353], ["Si", 0.6667, 0.6667, 0.4353], ["Si", 0.8333, 0.0, 0.4353], ["Si", 0.6667, 0.1667, 0.4353], ["Si", 0.8333, 0.5, 0.4353], ["Si", 0.0, 0.8333, 0.4353], ["Si", 0.0, 0.3333, 0.4353], ["C", 1.0, 0.5, 0.4217], ["C", 0.1667, 0.8333, 0.4217], ["C", 0.0, 0.0, 0.4217], ["C", 0.1667, 0.3333, 0.4217], ["C", 0.3333, 0.6667, 0.4217], ["C", 0.3333, 0.1667, 0.4217], ["C", 0.5, 0.5, 0.4217], ["C", 0.6667, 0.8333, 0.4217], ["C", 0.5, 1.0, 0.4217], ["C", 0.6667, 0.3333, 0.4217], ["C", 0.8333, 0.6667, 0.4217], ["C", 0.8333, 0.1667, 0.4217], ["Si", 1.0, 0.5, 0.3801], ["Si", 0.1667, 0.8333, 0.3801], ["Si", 0.0, 0.0, 0.3801], ["Si", 0.1667, 0.3333, 0.3801], ["Si", 0.3333, 0.6667, 0.3801], ["Si", 0.3333, 0.1667, 0.3801], ["Si", 0.5, 0.5, 0.3801], ["Si", 0.6667, 0.8333, 0.3801], ["Si", 0.5, 1.0, 0.3801], ["Si", 0.6667, 0.3333, 0.3801], ["Si", 0.8333, 0.6667, 0.3801], ["Si", 0.8333, 0.1667, 0.3801], ["C", 0.1667, 0.6667, 0.3663], ["C", 0.3333, 0.0, 0.3663], ["C", 0.1667, 0.1667, 0.3663], ["C", 0.3333, 0.5, 0.3663], ["C", 0.5, 0.8333, 0.3663], ["C", 0.5, 0.3333, 0.3663], ["C", 0.6667, 0.6667, 0.3663], ["C", 0.8333, 0.0, 0.3663], ["C", 0.6667, 0.1667, 0.3663], ["C", 0.8333, 0.5, 0.3663], ["C", 0.0, 0.8333, 0.3663], ["C", 0.0, 0.3333, 0.3663], ["H", 0.1667, 0.6667, 0.3428], ["H", 0.3333, 0.0, 0.3428], ["H", 0.1667, 0.1667, 0.3428], ["H", 0.3333, 0.5, 0.3428], ["H", 0.5, 0.8333, 0.3428], ["H", 0.5, 0.3333, 0.3428], ["H", 0.6667, 0.6667, 0.3428], ["H", 0.8333, 0.0, 0.3428], ["H", 0.6667, 0.1667, 0.3428], ["H", 0.8333, 0.5, 0.3428], ["H", 0.0, 0.8333, 0.3428], ["H", 0.0, 0.3333, 0.3428], ["Si", 0.9944, 0.5037, 0.999], ["Si", 0.163, 0.8383, 0.9988], ["Si", 0.9975, 0.0057, 0.9993], ["Si", 0.1658, 0.34, 0.9995], ["Si", 0.3295, 0.67, 0.9984], ["Si", 0.3301, 0.1712, 0.0002], ["Si", 0.4973, 0.5016, 0.0006], ["Si", 0.663, 0.8366, 0.0015], ["Si", 0.4982, 0.0022, 0.001], ["Si", 0.6632, 0.335, 0.9989], ["Si", 0.8303, 0.6706, 0.9995], ["Si", 0.8298, 0.1702, 0.0002], ["C", 0.163, 0.6701, 0.0125], ["C", 0.3303, 0.0026, 0.0134], ["C", 0.1634, 0.1709, 0.0136], ["C", 0.3317, 0.5046, 0.0134], ["C", 0.495, 0.8342, 0.0142], ["C", 0.4988, 0.3354, 0.0139], ["C", 0.6648, 0.6689, 0.0141], ["C", 0.8317, 0.0044, 0.0138], ["C", 0.6645, 0.1702, 0.0138], ["C", 0.8285, 0.5025, 0.0133], ["C", 0.997, 0.8374, 0.0129], ["C", 0.9974, 0.3375, 0.0132], ["Si", 0.1661, 0.6673, 0.0545], ["Si", 0.3325, 0.0001, 0.055], ["Si", 0.166, 0.1674, 0.055], ["Si", 0.333, 0.5009, 0.0549], ["Si", 0.4986, 0.8329, 0.0553], ["Si", 0.5002, 0.3336, 0.0552], ["Si", 0.6665, 0.6667, 0.0553], ["Si", 0.8335, 0.001, 0.0552], ["Si", 0.6665, 0.1676, 0.0552], ["Si", 0.8323, 0.5004, 0.0548], ["Si", 0.9995, 0.834, 0.0548], ["Si", 0.9997, 0.3342, 0.0548], ["C", 0.1667, 0.5, 0.0689], ["C", 0.3333, 0.8333, 0.0689], ["C", 0.1667, 1.0, 0.0689], ["C", 0.3333, 0.3333, 0.0689], ["C", 0.5, 0.6667, 0.0689], ["C", 0.5, 0.1667, 0.0689], ["C", 0.6667, 0.5, 0.0689], ["C", 0.8333, 0.8333, 0.0689], ["C", 0.6667, 1.0, 0.0689], ["C", 0.8333, 0.3333, 0.0689], ["C", 0.0, 0.6667, 0.0689], ["C", 0.0, 0.1667, 0.0689], ["Si", 0.1667, 0.5, 0.1104], ["Si", 0.3333, 0.8333, 0.1104], ["Si", 0.1667, 1.0, 0.1104], ["Si", 0.3333, 0.3333, 0.1104], ["Si", 0.5, 0.6667, 0.1104], ["Si", 0.5, 0.1667, 0.1104], ["Si", 0.6667, 0.5, 0.1104], ["Si", 0.8333, 0.8333, 0.1104], ["Si", 0.6667, 1.0, 0.1104], ["Si", 0.8333, 0.3333, 0.1104], ["Si", 0.0, 0.6667, 0.1104], ["Si", 0.0, 0.1667, 0.1104], ["C", 0.1667, 0.6667, 0.1243], ["C", 0.3333, 0.0, 0.1243], ["C", 0.1667, 0.1667, 0.1243], ["C", 0.3333, 0.5, 0.1243], ["C", 0.5, 0.8333, 0.1243], ["C", 0.5, 0.3333, 0.1243], ["C", 0.6667, 0.6667, 0.1243], ["C", 0.8333, 0.0, 0.1243], ["C", 0.6667, 0.1667, 0.1243], ["C", 0.8333, 0.5, 0.1243], ["C", 0.0, 0.8333, 0.1243], ["C", 0.0, 0.3333, 0.1243], ["Si", 0.1667, 0.6667, 0.1657], ["Si", 0.3333, 0.0, 0.1657], ["Si", 0.1667, 0.1667, 0.1657], ["Si", 0.3333, 0.5, 0.1657], ["Si", 0.5, 0.8333, 0.1657], ["Si", 0.5, 0.3333, 0.1657], ["Si", 0.6667, 0.6667, 0.1657], ["Si", 0.8333, 0.0, 0.1657], ["Si", 0.6667, 0.1667, 0.1657], ["Si", 0.8333, 0.5, 0.1657], ["Si", 0.0, 0.8333, 0.1657], ["Si", 0.0, 0.3333, 0.1657], ["C", 1.0, 0.5, 0.1793], ["C", 0.1667, 0.8333, 0.1793], ["C", 0.0, 0.0, 0.1793], ["C", 0.1667, 0.3333, 0.1793], ["C", 0.3333, 0.6667, 0.1793], ["C", 0.3333, 0.1667, 0.1793], ["C", 0.5, 0.5, 0.1793], ["C", 0.6667, 0.8333, 0.1793], ["C", 0.5, 1.0, 0.1793], ["C", 0.6667, 0.3333, 0.1793], ["C", 0.8333, 0.6667, 0.1793], ["C", 0.8333, 0.1667, 0.1793], ["Si", 1.0, 0.5, 0.2209], ["Si", 0.1667, 0.8333, 0.2209], ["Si", 0.0, 0.0, 0.2209], ["Si", 0.1667, 0.3333, 0.2209], ["Si", 0.3333, 0.6667, 0.2209], ["Si", 0.3333, 0.1667, 0.2209], ["Si", 0.5, 0.5, 0.2209], ["Si", 0.6667, 0.8333, 0.2209], ["Si", 0.5, 1.0, 0.2209], ["Si", 0.6667, 0.3333, 0.2209], ["Si", 0.8333, 0.6667, 0.2209], ["Si", 0.8333, 0.1667, 0.2209], ["C", 0.1667, 0.6667, 0.2347], ["C", 0.3333, 0.0, 0.2347], ["C", 0.1667, 0.1667, 0.2347], ["C", 0.3333, 0.5, 0.2347], ["C", 0.5, 0.8333, 0.2347], ["C", 0.5, 0.3333, 0.2347], ["C", 0.6667, 0.6667, 0.2347], ["C", 0.8333, 0.0, 0.2347], ["C", 0.6667, 0.1667, 0.2347], ["C", 0.8333, 0.5, 0.2347], ["C", 0.0, 0.8333, 0.2347], ["C", 0.0, 0.3333, 0.2347], ["H", 0.1667, 0.6667, 0.2582], ["H", 0.3333, 0.0, 0.2582], ["H", 0.1667, 0.1667, 0.2582], ["H", 0.3333, 0.5, 0.2582], ["H", 0.5, 0.8333, 0.2582], ["H", 0.5, 0.3333, 0.2582], ["H", 0.6667, 0.6667, 0.2582], ["H", 0.8333, 0.0, 0.2582], ["H", 0.6667, 0.1667, 0.2582], ["H", 0.8333, 0.5, 0.2582], ["H", 0.0, 0.8333, 0.2582], ["H", 0.0, 0.3333, 0.2582], ["O", 0.8387, 0.1712, 0.6357], ["O", 0.4512, 0.3209, 0.6941], ["O", 0.4874, 0.934, 0.7385], ["Zr", 0.6796, 0.1483, 0.6608], ["O", 0.4708, 0.135, 0.9219], ["O", 0.7432, 0.4827, 0.8597], ["O", 0.6423, 0.6387, 0.6913], ["Zr", 0.6378, 0.6876, 0.9366], ["O", 0.1555, 0.1847, 0.7009], ["Zr", 0.5167, 0.6695, 0.6648], ["O", 0.9945, 0.9826, 0.6373], ["O", 0.8292, 0.6745, 0.9625], ["Zr", 0.4583, 0.3154, 0.9328], ["Zr", 0.1613, 0.4737, 0.8356], ["O", 0.3212, 0.6712, 0.9624], ["O", 0.3109, 0.3852, 0.8367], ["O", 0.091, 0.5656, 0.707], ["Zr", 0.3327, 0.9072, 0.9319], ["O", 0.6835, 0.6585, 0.7644], ["Zr", 0.269, 0.2564, 0.798], ["O", 0.2761, 0.9615, 0.7179], ["O", 0.1956, 0.0682, 0.8208], ["O", 0.3539, 0.7937, 0.6911], ["P", 0.7298, 0.8175, 0.7723], ["O", 0.7941, 0.8939, 0.7417], ["Zr", 0.8714, 0.9912, 0.8761], ["O", 0.163, 0.8527, 0.9627], ["O", 0.6589, 0.8331, 0.9663], ["O", 0.6517, 0.8194, 0.6368], ["O", 0.8536, 0.8855, 0.7944], ["O", 0.531, 0.2137, 0.7457], ["Zr", 0.0093, 0.8935, 0.9266], ["O", 0.6623, 0.9557, 0.8587], ["Zr", 0.3931, 0.8118, 0.7838], ["O", 0.0546, 0.3916, 0.9145], ["O", 0.2772, 0.916, 0.7905], ["O", 0.4802, 0.6655, 0.9101], ["O", 0.9215, 0.1341, 0.8433], ["O", 0.2856, 0.6461, 0.8117], ["O", 0.3097, 0.5151, 0.6803], ["O", 0.5235, 0.9879, 0.8116], ["O", 0.7347, 0.2996, 0.696], ["O", 0.3332, 0.386, 0.9128], ["O", 0.8243, 0.1706, 0.9638], ["O", 0.499, 0.3135, 0.8789], ["Zr", 0.9991, 0.2057, 0.9342], ["Zr", 0.7409, 0.1216, 0.8273], ["O", 0.5136, 0.062, 0.6946], ["O", 0.3843, 0.3523, 0.7585], ["O", 0.7563, 0.4707, 0.794], ["Zr", 0.2542, 0.5388, 0.9244], ["O", 0.1631, 0.3323, 0.6361], ["P", 0.3949, 0.9255, 0.7103], ["O", 0.9326, 0.3755, 0.8194], ["O", 0.3315, 0.1853, 0.9649], ["O", 0.5003, 0.4997, 0.9647], ["O", 0.2583, 0.7272, 0.9063], ["O", 0.2791, 0.5475, 0.8739], ["O", 0.8879, 0.6308, 0.6879], ["O", 0.1522, 0.4274, 0.7441], ["Zr", 0.9674, 0.3234, 0.7745], ["Zr", 0.4356, 0.4847, 0.8716], ["O", 0.4651, 0.261, 0.805], ["O", 0.6697, 0.33, 0.6403], ["Zr", 0.8912, 0.5423, 0.8266], ["O", 0.5969, 0.8243, 0.781], ["O", 0.9803, 0.8778, 0.8715], ["O", 0.7537, 0.0516, 0.6926], ["O", 0.5037, 0.0021, 0.9653], ["P", 0.1278, 0.5545, 0.7391], ["O", 0.8134, 0.656, 0.6359], ["Zr", 0.1127, 0.7892, 0.8715], ["O", 0.1629, 0.3503, 0.9637], ["Zr", 0.5978, 0.4103, 0.7666], ["O", 0.6485, 0.5104, 0.9196], ["O", 0.15, 0.8067, 0.6397], ["O", 0.5135, 0.0076, 0.6366], ["O", 0.9717, 0.6853, 0.9103], ["O", 0.9753, 0.5061, 0.9634], ["O", 0.6304, 0.2112, 0.8514], ["Zr", 0.8325, 0.7099, 0.7251], ["O", 0.0223, 0.5056, 0.638], ["O", 0.3214, 0.1825, 0.6383], ["O", 0.8015, 0.8362, 0.9134], ["O", 0.9894, 0.7785, 0.7536], ["O", 0.0459, 0.0895, 0.9071], ["Zr", 0.4623, 0.7952, 0.875], ["O", 0.3458, 0.6774, 0.6356], ["Zr", 0.3895, 0.06, 0.8247], ["Zr", 0.6745, 0.1497, 0.7307], ["O", 0.5256, 0.9337, 0.911], ["O", 0.1992, 0.9448, 0.907], ["O", 0.9408, 0.8919, 0.6966], ["O", 0.7547, 0.1669, 0.7821], ["O", 0.8918, 0.199, 0.7366], ["Zr", 0.0682, 0.8984, 0.789], ["O", 0.9983, 0.0158, 0.963], ["O", 0.7056, 0.4863, 0.7282], ["O", 0.3276, 0.8995, 0.8574], ["O", 0.016, 0.7559, 0.8233], ["O", 0.2551, 0.6975, 0.7496], ["Zr", 0.3186, 0.1797, 0.7294], ["O", 0.1214, 0.3254, 0.7989], ["O", 0.6632, 0.3332, 0.9621], ["O", 0.9928, 0.5152, 0.7591], ["O", 0.0611, 0.5842, 0.8563], ["O", 0.1622, 0.0947, 0.7628], ["O", 0.5503, 0.6783, 0.8564], ["P", 0.6496, 0.3321, 0.8732], ["Zr", 0.6571, 0.1242, 0.9304], ["Zr", 0.9273, 0.0657, 0.7108], ["O", 0.4898, 0.4981, 0.6389], ["Zr", 0.9761, 0.8085, 0.6591], ["O", 0.7309, 0.3256, 0.9014], ["Zr", 0.8405, 0.517, 0.9334], ["Zr", 0.1836, 0.6028, 0.6667], ["O", 0.8151, 0.1119, 0.9079], ["Zr", 0.6783, 0.4516, 0.6825], ["Zr", 0.2875, 0.3096, 0.6663]]}, "structure_after_r2scan": {"lattice_angstrom": [[9.228, 5.328, 0.0], [-9.228, 5.328, 0.0], [0.0, 0.0, 45.597]], "sites_fractional": [["Si", 0.0043, 0.4996, 0.6021], ["Si", 0.1663, 0.8296, 0.6018], ["Si", 0.9987, 0.997, 0.6013], ["Si", 0.1651, 0.3321, 0.601], ["Si", 0.3365, 0.6678, 0.6002], ["Si", 0.3305, 0.166, 0.6021], ["Si", 0.499, 0.4973, 0.6008], ["Si", 0.6655, 0.8323, 0.6006], ["Si", 0.5003, 0.9986, 0.6], ["Si", 0.6677, 0.3319, 0.6022], ["Si", 0.8288, 0.6619, 0.5998], ["Si", 0.8373, 0.1664, 0.5993], ["C", 0.1686, 0.666, 0.5875], ["C", 0.3316, 0.9991, 0.5884], ["C", 0.1648, 0.165, 0.5875], ["C", 0.3337, 0.4988, 0.5874], ["C", 0.5006, 0.8331, 0.5864], ["C", 0.5006, 0.3315, 0.5883], ["C", 0.6641, 0.6642, 0.5869], ["C", 0.8332, 0.9974, 0.5871], ["C", 0.6679, 0.1671, 0.587], ["C", 0.8346, 0.4973, 0.5882], ["C", 0.9992, 0.8298, 0.5874], ["C", 0.0017, 0.3343, 0.5869], ["Si", 0.1669, 0.6666, 0.546], ["Si", 0.3324, 0.9997, 0.5463], ["Si", 0.166, 0.1662, 0.5461], ["Si", 0.3334, 0.4997, 0.5459], ["Si", 0.5001, 0.8332, 0.5455], ["Si", 0.5002, 0.3329, 0.5462], ["Si", 0.6658, 0.6661, 0.5456], ["Si", 0.8332, 0.9992, 0.5458], ["Si", 0.6669, 0.1672, 0.5458], ["Si", 0.8337, 0.499, 0.5462], ["Si", 0.0001, 0.8327, 0.546], ["Si", 0.0006, 0.3339, 0.5457], ["C", 0.1667, 0.5, 0.5321], ["C", 0.3333, 0.8333, 0.5321], ["C", 0.1667, 1.0, 0.5321], ["C", 0.3333, 0.3333, 0.5321], ["C", 0.5, 0.6667, 0.5321], ["C", 0.5, 0.1667, 0.5321], ["C", 0.6667, 0.5, 0.5321], ["C", 0.8333, 0.8333, 0.5321], ["C", 0.6667, 1.0, 0.5321], ["C", 0.8333, 0.3333, 0.5321], ["C", 0.0, 0.6667, 0.5321], ["C", 0.0, 0.1667, 0.5321], ["Si", 0.1667, 0.5, 0.4906], ["Si", 0.3333, 0.8333, 0.4906], ["Si", 0.1667, 1.0, 0.4906], ["Si", 0.3333, 0.3333, 0.4906], ["Si", 0.5, 0.6667, 0.4906], ["Si", 0.5, 0.1667, 0.4906], ["Si", 0.6667, 0.5, 0.4906], ["Si", 0.8333, 0.8333, 0.4906], ["Si", 0.6667, 1.0, 0.4906], ["Si", 0.8333, 0.3333, 0.4906], ["Si", 0.0, 0.6667, 0.4906], ["Si", 0.0, 0.1667, 0.4906], ["C", 0.1667, 0.6667, 0.4767], ["C", 0.3333, 0.0, 0.4767], ["C", 0.1667, 0.1667, 0.4767], ["C", 0.3333, 0.5, 0.4767], ["C", 0.5, 0.8333, 0.4767], ["C", 0.5, 0.3333, 0.4767], ["C", 0.6667, 0.6667, 0.4767], ["C", 0.8333, 0.0, 0.4767], ["C", 0.6667, 0.1667, 0.4767], ["C", 0.8333, 0.5, 0.4767], ["C", 0.0, 0.8333, 0.4767], ["C", 0.0, 0.3333, 0.4767], ["Si", 0.1667, 0.6667, 0.4353], ["Si", 0.3333, 0.0, 0.4353], ["Si", 0.1667, 0.1667, 0.4353], ["Si", 0.3333, 0.5, 0.4353], ["Si", 0.5, 0.8333, 0.4353], ["Si", 0.5, 0.3333, 0.4353], ["Si", 0.6667, 0.6667, 0.4353], ["Si", 0.8333, 0.0, 0.4353], ["Si", 0.6667, 0.1667, 0.4353], ["Si", 0.8333, 0.5, 0.4353], ["Si", 0.0, 0.8333, 0.4353], ["Si", 0.0, 0.3333, 0.4353], ["C", 1.0, 0.5, 0.4217], ["C", 0.1667, 0.8333, 0.4217], ["C", 0.0, 0.0, 0.4217], ["C", 0.1667, 0.3333, 0.4217], ["C", 0.3333, 0.6667, 0.4217], ["C", 0.3333, 0.1667, 0.4217], ["C", 0.5, 0.5, 0.4217], ["C", 0.6667, 0.8333, 0.4217], ["C", 0.5, 1.0, 0.4217], ["C", 0.6667, 0.3333, 0.4217], ["C", 0.8333, 0.6667, 0.4217], ["C", 0.8333, 0.1667, 0.4217], ["Si", 1.0, 0.5, 0.3801], ["Si", 0.1667, 0.8333, 0.3801], ["Si", 0.0, 0.0, 0.3801], ["Si", 0.1667, 0.3333, 0.3801], ["Si", 0.3333, 0.6667, 0.3801], ["Si", 0.3333, 0.1667, 0.3801], ["Si", 0.5, 0.5, 0.3801], ["Si", 0.6667, 0.8333, 0.3801], ["Si", 0.5, 1.0, 0.3801], ["Si", 0.6667, 0.3333, 0.3801], ["Si", 0.8333, 0.6667, 0.3801], ["Si", 0.8333, 0.1667, 0.3801], ["C", 0.1667, 0.6667, 0.3663], ["C", 0.3333, 0.0, 0.3663], ["C", 0.1667, 0.1667, 0.3663], ["C", 0.3333, 0.5, 0.3663], ["C", 0.5, 0.8333, 0.3663], ["C", 0.5, 0.3333, 0.3663], ["C", 0.6667, 0.6667, 0.3663], ["C", 0.8333, 0.0, 0.3663], ["C", 0.6667, 0.1667, 0.3663], ["C", 0.8333, 0.5, 0.3663], ["C", 0.0, 0.8333, 0.3663], ["C", 0.0, 0.3333, 0.3663], ["H", 0.1667, 0.6667, 0.3428], ["H", 0.3333, 0.0, 0.3428], ["H", 0.1667, 0.1667, 0.3428], ["H", 0.3333, 0.5, 0.3428], ["H", 0.5, 0.8333, 0.3428], ["H", 0.5, 0.3333, 0.3428], ["H", 0.6667, 0.6667, 0.3428], ["H", 0.8333, 0.0, 0.3428], ["H", 0.6667, 0.1667, 0.3428], ["H", 0.8333, 0.5, 0.3428], ["H", 0.0, 0.8333, 0.3428], ["H", 0.0, 0.3333, 0.3428], ["Si", 0.9971, 0.5004, 0.9994], ["Si", 0.1663, 0.8357, 0.9997], ["Si", 1.0, 0.0027, 0.0002], ["Si", 0.1684, 0.3376, 0.9997], ["Si", 0.3318, 0.6684, 0.9985], ["Si", 0.3323, 0.1684, 0.0006], ["Si", 0.4998, 0.4994, 0.0006], ["Si", 0.6656, 0.8344, 0.0011], ["Si", 0.5017, 0.9994, 0.0014], ["Si", 0.6651, 0.3327, 0.9995], ["Si", 0.8341, 0.668, 0.0], ["Si", 0.8334, 0.1681, 0.0004], ["C", 0.1652, 0.6676, 0.0128], ["C", 0.3337, 0.0009, 0.0136], ["C", 0.166, 0.1691, 0.0138], ["C", 0.3342, 0.5031, 0.0132], ["C", 0.4979, 0.8318, 0.0143], ["C", 0.5003, 0.3335, 0.014], ["C", 0.6675, 0.6671, 0.0138], ["C", 0.8333, 0.0018, 0.0139], ["C", 0.6674, 0.1683, 0.0138], ["C", 0.8312, 0.5003, 0.0135], ["C", 0.9998, 0.8351, 0.0133], ["C", 0.0002, 0.3353, 0.0133], ["Si", 0.1665, 0.6667, 0.0547], ["Si", 0.3332, 0.9999, 0.0551], ["Si", 0.1664, 0.1672, 0.0551], ["Si", 0.3334, 0.5008, 0.0549], ["Si", 0.499, 0.8323, 0.0553], ["Si", 0.5003, 0.3333, 0.0553], ["Si", 0.6669, 0.6664, 0.0552], ["Si", 0.8335, 0.0005, 0.0552], ["Si", 0.6669, 0.1672, 0.0552], ["Si", 0.8326, 0.4999, 0.055], ["Si", 0.9999, 0.8334, 0.0551], ["Si", 0.0, 0.3337, 0.0549], ["C", 0.1667, 0.5, 0.0689], ["C", 0.3333, 0.8333, 0.0689], ["C", 0.1667, 1.0, 0.0689], ["C", 0.3333, 0.3333, 0.0689], ["C", 0.5, 0.6667, 0.0689], ["C", 0.5, 0.1667, 0.0689], ["C", 0.6667, 0.5, 0.0689], ["C", 0.8333, 0.8333, 0.0689], ["C", 0.6667, 1.0, 0.0689], ["C", 0.8333, 0.3333, 0.0689], ["C", 0.0, 0.6667, 0.0689], ["C", 0.0, 0.1667, 0.0689], ["Si", 0.1667, 0.5, 0.1104], ["Si", 0.3333, 0.8333, 0.1104], ["Si", 0.1667, 1.0, 0.1104], ["Si", 0.3333, 0.3333, 0.1104], ["Si", 0.5, 0.6667, 0.1104], ["Si", 0.5, 0.1667, 0.1104], ["Si", 0.6667, 0.5, 0.1104], ["Si", 0.8333, 0.8333, 0.1104], ["Si", 0.6667, 1.0, 0.1104], ["Si", 0.8333, 0.3333, 0.1104], ["Si", 0.0, 0.6667, 0.1104], ["Si", 0.0, 0.1667, 0.1104], ["C", 0.1667, 0.6667, 0.1243], ["C", 0.3333, 0.0, 0.1243], ["C", 0.1667, 0.1667, 0.1243], ["C", 0.3333, 0.5, 0.1243], ["C", 0.5, 0.8333, 0.1243], ["C", 0.5, 0.3333, 0.1243], ["C", 0.6667, 0.6667, 0.1243], ["C", 0.8333, 0.0, 0.1243], ["C", 0.6667, 0.1667, 0.1243], ["C", 0.8333, 0.5, 0.1243], ["C", 0.0, 0.8333, 0.1243], ["C", 0.0, 0.3333, 0.1243], ["Si", 0.1667, 0.6667, 0.1657], ["Si", 0.3333, 0.0, 0.1657], ["Si", 0.1667, 0.1667, 0.1657], ["Si", 0.3333, 0.5, 0.1657], ["Si", 0.5, 0.8333, 0.1657], ["Si", 0.5, 0.3333, 0.1657], ["Si", 0.6667, 0.6667, 0.1657], ["Si", 0.8333, 0.0, 0.1657], ["Si", 0.6667, 0.1667, 0.1657], ["Si", 0.8333, 0.5, 0.1657], ["Si", 0.0, 0.8333, 0.1657], ["Si", 0.0, 0.3333, 0.1657], ["C", 1.0, 0.5, 0.1793], ["C", 0.1667, 0.8333, 0.1793], ["C", 0.0, 0.0, 0.1793], ["C", 0.1667, 0.3333, 0.1793], ["C", 0.3333, 0.6667, 0.1793], ["C", 0.3333, 0.1667, 0.1793], ["C", 0.5, 0.5, 0.1793], ["C", 0.6667, 0.8333, 0.1793], ["C", 0.5, 1.0, 0.1793], ["C", 0.6667, 0.3333, 0.1793], ["C", 0.8333, 0.6667, 0.1793], ["C", 0.8333, 0.1667, 0.1793], ["Si", 1.0, 0.5, 0.2209], ["Si", 0.1667, 0.8333, 0.2209], ["Si", 0.0, 0.0, 0.2209], ["Si", 0.1667, 0.3333, 0.2209], ["Si", 0.3333, 0.6667, 0.2209], ["Si", 0.3333, 0.1667, 0.2209], ["Si", 0.5, 0.5, 0.2209], ["Si", 0.6667, 0.8333, 0.2209], ["Si", 0.5, 1.0, 0.2209], ["Si", 0.6667, 0.3333, 0.2209], ["Si", 0.8333, 0.6667, 0.2209], ["Si", 0.8333, 0.1667, 0.2209], ["C", 0.1667, 0.6667, 0.2347], ["C", 0.3333, 0.0, 0.2347], ["C", 0.1667, 0.1667, 0.2347], ["C", 0.3333, 0.5, 0.2347], ["C", 0.5, 0.8333, 0.2347], ["C", 0.5, 0.3333, 0.2347], ["C", 0.6667, 0.6667, 0.2347], ["C", 0.8333, 0.0, 0.2347], ["C", 0.6667, 0.1667, 0.2347], ["C", 0.8333, 0.5, 0.2347], ["C", 0.0, 0.8333, 0.2347], ["C", 0.0, 0.3333, 0.2347], ["H", 0.1667, 0.6667, 0.2582], ["H", 0.3333, 0.0, 0.2582], ["H", 0.1667, 0.1667, 0.2582], ["H", 0.3333, 0.5, 0.2582], ["H", 0.5, 0.8333, 0.2582], ["H", 0.5, 0.3333, 0.2582], ["H", 0.6667, 0.6667, 0.2582], ["H", 0.8333, 0.0, 0.2582], ["H", 0.6667, 0.1667, 0.2582], ["H", 0.8333, 0.5, 0.2582], ["H", 0.0, 0.8333, 0.2582], ["H", 0.0, 0.3333, 0.2582], ["O", 0.8439, 0.1701, 0.6349], ["O", 0.4591, 0.3208, 0.6934], ["O", 0.4867, 0.9236, 0.7364], ["Zr", 0.6802, 0.1418, 0.6583], ["O", 0.4802, 0.1191, 0.9224], ["O", 0.7556, 0.462, 0.8586], ["O", 0.6562, 0.6343, 0.69], ["Zr", 0.6499, 0.6796, 0.9377], ["O", 0.1605, 0.179, 0.7011], ["Zr", 0.5261, 0.6631, 0.6642], ["O", 0.9944, 0.9808, 0.637], ["O", 0.8384, 0.6702, 0.9628], ["Zr", 0.4696, 0.2992, 0.9339], ["Zr", 0.1798, 0.4584, 0.837], ["O", 0.3245, 0.6725, 0.9621], ["O", 0.3325, 0.3701, 0.8385], ["O", 0.0993, 0.529, 0.709], ["Zr", 0.3422, 0.8834, 0.9332], ["O", 0.7107, 0.6463, 0.7655], ["Zr", 0.2928, 0.244, 0.8007], ["O", 0.2852, 0.9709, 0.7182], ["O", 0.218, 0.0498, 0.8209], ["O", 0.326, 0.7825, 0.6915], ["P", 0.7513, 0.8055, 0.7733], ["O", 0.8117, 0.8823, 0.7426], ["Zr", 0.8919, 0.9654, 0.8776], ["O", 0.1678, 0.8463, 0.9634], ["O", 0.6643, 0.8294, 0.9657], ["O", 0.6537, 0.819, 0.6365], ["O", 0.8757, 0.8686, 0.7951], ["O", 0.5433, 0.2089, 0.7444], ["Zr", 0.0265, 0.8782, 0.9306], ["O", 0.6852, 0.9318, 0.8604], ["Zr", 0.4108, 0.7917, 0.7843], ["O", 0.0674, 0.3736, 0.9138], ["O", 0.298, 0.8984, 0.7896], ["O", 0.4897, 0.6509, 0.9112], ["O", 0.9543, 0.1328, 0.8505], ["O", 0.3103, 0.636, 0.8142], ["O", 0.3241, 0.5119, 0.6808], ["O", 0.5468, 0.9752, 0.8112], ["O", 0.734, 0.2907, 0.6932], ["O", 0.3426, 0.369, 0.9141], ["O", 0.8328, 0.1677, 0.9639], ["O", 0.5128, 0.2988, 0.8795], ["Zr", 0.0072, 0.1881, 0.9345], ["Zr", 0.7716, 0.1069, 0.833], ["O", 0.5123, 0.0452, 0.6917], ["O", 0.4055, 0.3489, 0.7608], ["O", 0.7743, 0.4249, 0.7919], ["Zr", 0.2631, 0.5201, 0.9256], ["O", 0.1691, 0.3377, 0.6369], ["P", 0.3909, 0.9194, 0.7097], ["O", 0.951, 0.3567, 0.8208], ["O", 0.3341, 0.1769, 0.9651], ["O", 0.5059, 0.4963, 0.9647], ["O", 0.2663, 0.7081, 0.9062], ["O", 0.2942, 0.5314, 0.875], ["O", 0.9044, 0.6281, 0.6871], ["O", 0.1516, 0.3788, 0.7438], ["Zr", 0.9804, 0.2919, 0.7776], ["Zr", 0.4525, 0.4694, 0.874], ["O", 0.4861, 0.2457, 0.8054], ["O", 0.6713, 0.3265, 0.6392], ["Zr", 0.9062, 0.5219, 0.8255], ["O", 0.6121, 0.8017, 0.7809], ["O", 0.9967, 0.8559, 0.8687], ["O", 0.7642, 0.0496, 0.691], ["O", 0.5111, 0.9932, 0.9657], ["P", 0.1454, 0.5186, 0.7406], ["O", 0.8165, 0.655, 0.6358], ["Zr", 0.1282, 0.7709, 0.8731], ["O", 0.1683, 0.3461, 0.9637], ["Zr", 0.6199, 0.4045, 0.7664], ["O", 0.6546, 0.4997, 0.9192], ["O", 0.153, 0.815, 0.6383], ["O", 0.5112, 0.0026, 0.6354], ["O", 0.9822, 0.6705, 0.9112], ["O", 0.9799, 0.4978, 0.9637], ["O", 0.6401, 0.1895, 0.8536], ["Zr", 0.8538, 0.7044, 0.7251], ["O", 0.0249, 0.507, 0.6381], ["O", 0.3236, 0.1794, 0.6377], ["O", 0.8211, 0.8175, 0.9145], ["O", 0.0148, 0.7704, 0.752], ["O", 0.0596, 0.067, 0.9091], ["Zr", 0.4745, 0.7764, 0.8753], ["O", 0.347, 0.6716, 0.6364], ["Zr", 0.4138, 0.0431, 0.8247], ["Zr", 0.6739, 0.1424, 0.7259], ["O", 0.5334, 0.9173, 0.911], ["O", 0.2101, 0.9241, 0.9085], ["O", 0.9476, 0.8896, 0.6967], ["O", 0.8205, 0.1055, 0.7923], ["O", 0.8714, 0.1791, 0.7387], ["Zr", 0.091, 0.8846, 0.7886], ["O", 0.003, 0.0081, 0.964], ["O", 0.7198, 0.4802, 0.7268], ["O", 0.3423, 0.8801, 0.8572], ["O", 0.0295, 0.7312, 0.8197], ["O", 0.2858, 0.6543, 0.7498], ["Zr", 0.3269, 0.1837, 0.7303], ["O", 0.1489, 0.3182, 0.8004], ["O", 0.6646, 0.3307, 0.9627], ["O", 0.0225, 0.4957, 0.7623], ["O", 0.0732, 0.5679, 0.8559], ["O", 0.1802, 0.0898, 0.764], ["O", 0.5644, 0.6604, 0.8578], ["P", 0.662, 0.3158, 0.8737], ["Zr", 0.6654, 0.1064, 0.9308], ["Zr", 0.932, 0.0607, 0.7114], ["O", 0.4956, 0.4946, 0.6381], ["Zr", 0.9817, 0.8089, 0.6585], ["O", 0.7435, 0.3135, 0.9023], ["Zr", 0.8449, 0.5048, 0.9339], ["Zr", 0.1847, 0.5856, 0.6678], ["O", 0.824, 0.0907, 0.9097], ["Zr", 0.6877, 0.4533, 0.6808], ["Zr", 0.2924, 0.3036, 0.6662]]}, "definitions": "The barrier for holes is the channel's valence edge less the insulator's, and that for electrons is the insulator's conduction edge less the channel's. By our own rule, the glass's valence edge passes over one filled level for every 20 anions, which in oxides usually puts it 0.2 to 0.7 eV under the highest, and with nitrogen can put it further. Its conduction edge passes over up to as many empty levels that are spread over fewer than ten atoms.", "run_times": ["r²SCAN and HSE06 on the channel's crystal (8 atoms): 8 s on 16 vCPUs (Intel Xeon).", "melt, quench and vibrations of the glass with PET-MAD, 6 runs (107 atoms): 3,050 to 3,135 s each on 4 vCPUs (AMD EPYC).", "r²SCAN relaxation of the glass in the DFT code, 6 runs (107 atoms): 244 to 1,217 s each on 16 vCPUs (AMD EPYC, Intel Xeon).", "levels of the glass in the DFT code, once with HSE06 and twice with dielectric-dependent PBE0, 6 runs (107 atoms): 232 to 484 s each on 16 vCPUs (AMD EPYC, Intel Xeon).", "melt and quench of the insulator on the channel with PET-MAD, 10 runs (287 atoms): 834 to 2,010 s each on 16 vCPUs (AMD EPYC, Intel Xeon).", "r²SCAN relaxation of the stack in the DFT code, 10 runs (383 atoms): 207 to 511 s each on 16 vCPUs (AMD EPYC, Intel Xeon)."]}